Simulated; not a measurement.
{"formula": "Mg2Co2Ga", "space_group": "Immm", "property": "orbital make-up of the electronic states", "method": {"name": "r²SCAN, with Löwdin's projections of the states", "program": "our DFT code", "known_error": "In our tests on 61 crystals, our DFT code and VASP agreed within 0.05 eV on a centre and 1 point on a share nine times in ten, but another choice of orbitals often changes a share by 10 to 60% of itself, and typically moves a centre by 0.1 eV, or by 0.3 for an early metal's d and 0.7 for a metal's p."}, "notes": ["Our DFT code projects the states on free atoms' orbitals, made orthogonal by Löwdin's method, and our own script averages over energy, so counts and shares are approximate.", "A shell's centre is the mean energy of the middle 80% of its filled states, over all its element's atoms, and its marks are the means around their 10% and 90% points. Its count includes its share of the bonds, so a formally empty shell has one too.", "Energies are from the Fermi level, and states are counted down to −12 eV, or −17 for Ga 4s and Ga 4p. A shell may have gaps between its marks, so its centre is a mean and needn't be a level. Weight in a distant band can pull a mark far out, and the centre too.", "Densities of states are of both spins, and are converged to about 5%, except beside narrow peaks and in dips. Those at the Fermi level are averaged over about 0.1 eV, so beside a steep edge they take in its tail.", "The rest of the states lies in shells that aren't named, such as most elements' outer s, or in no orbital, as between the atoms. Most metals' empty p shells aren't projected on, so their neighbours' counts and shares take in part of that weight.", "The remaining notes are on the crystal's structure and ground state.", "r²SCAN puts the magnetic metals Cr, Fe and Co too low in energy beside many of their compounds, so one that has been made can seem unstable, most of all where that element is among its competing phases.", "r²SCAN can give a metal moments that are too large, or that the real one lacks, and can choose the wrong order."], "caution": "The crystal's structure or ground state is in some doubt; see the notes after the results.", "structure": {"cell": {"a": 4.058, "b": 4.886, "c": 7.768}, "sites": [["Mg", "4i", 0, 0, 0.3073], ["Co", "4g", 0, 0.2594, 0], ["Ga", "2b", 0, 0.5, 0.5]], "relaxed_in": "r²SCAN", "starting_structure": "a calculated one from the Alexandria database"}, "values": {"filled_shells": {"Co 3d": {"electrons_per_atom": 8.0, "centre_eV": -1.86, "lower_mark_eV": -3.4, "upper_mark_eV": -0.6}, "Ga 4s": {"electrons_per_atom": 1.5, "centre_eV": -6.77, "lower_mark_eV": -8.6, "upper_mark_eV": -2.0}, "Ga 4p": {"electrons_per_atom": 3.0, "centre_eV": -3.31, "lower_mark_eV": -5.3, "upper_mark_eV": -0.9}}, "states_at_the_fermi_level_per_eV_per_atom": 0.4, "mean_states_per_eV_per_atom_in_ranges_from_the_fermi_level": {"−1.5 to 0 eV": 0.99, "−0.3 to 0 eV": 0.39, "0 to 0.3 eV": 0.47, "0 to 1.5 eV": 0.53}, "shares_at_the_fermi_level_percent": {"Co 3d": 50, "Ga 4p": 19, "Ga 4s": 3, "the rest": 28}, "states_at_the_fermi_level_per_eV_per_atom_of_its_element": {"Co 3d": 0.5, "Ga 4s": 0.056, "Ga 4p": 0.38}}, "ground_state": {"method": "r²SCAN", "program": "our DFT code", "energy_above_hull_meV_per_atom": 136, "magnetic_order": "antiferromagnetic"}, "notes_on_the_results": {"notes": ["Within 1.5 eV of the Fermi level the density of states, per eV and atom and averaged over about 0.1 eV, is highest (1.48) at −0.70 eV. It stays above half of that from −2.63 to −0.38 eV, which reaches beyond those 1.5 eV. Within 1.5 eV of the Fermi level it is lowest (0.38) at −0.15 eV.", "The remaining notes are on the crystal's structure and ground state.", "Another structure of this formula, one from OQMD in space group P4/mbm, lies 59 meV per atom below the crystal.", "Against the structure on which the magnetic orders were first compared, the lowest one's relaxation strains the crystal by up to 3.5% and shifts atoms by up to 0.05 Å."]}, "run_times": {"this_property": ["Our DFT code, r²SCAN single point with density of states (10 atoms, 315 k-points, 2,016-point k-mesh for the density of states, spin-polarised): 53 s on 16 vCPUs (Intel Xeon)."]}}